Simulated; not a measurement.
{"material": "amorphous As₂₇Ge₁₈Se₅₅", "nominal_atomic_percent": {"As": 27.0, "Ge": 18.0, "Se": 55.0}, "how_its_cells_were_made": "A learned potential (a NEP) cooled 6 melts of about 100 atoms (starting temperature 1200 K) at 0.7 K/ps, under 0.3 GPa, and another, PET-MAD, annealed them. VASP, in r²SCAN+rVV10 without spin, then relaxed each glass's atoms and volume at 0 K. The melts were cooled under a load, which was chosen to bring six trial glasses near their measured densities. So fast a quench leaves more disorder than a real glass has, and the composition may really crystallise or unmix.", "cell": "Number 1 of 6. One cell's values scatter about the glass's.", "atoms_in_the_cell": {"As": 26, "Ge": 18, "Se": 54}, "structure": {"method": "A learned potential's quench, last relaxed in r²SCAN+rVV10 by our DFT code.", "cubic_cell_side_angstrom": 14.273, "positions_angstrom": {"As": [[6.12, 5.16, 13.38], [9.85, 12.46, 2.98], [6.06, 9.47, 3.53], [6.8, 2.11, 3.53], [9.01, 10.2, 10.07], [7.17, 2.1, 11.1], [6.65, 12.7, 11.36], [9.35, 8.48, 8.29], [4.4, 4.92, 4.07], [7.09, 3.53, 9.06], [0.04, 13.03, 9.69], [13.06, 2.93, 2.89], [1.07, 11.07, 10.89], [3.42, 13.59, 6.02], [6.88, 0.41, 1.67], [3.76, 1.78, 5.8], [8.69, 11.55, 13.82], [4.37, 2.44, 3.47], [1.42, 12.37, 13.04], [11.16, 7.38, 0.02], [1.47, 6.13, 9.65], [4.9, 6.48, 11.64], [1.94, 5.63, 14.14], [5.34, 2.89, 12.59], [13.17, 12.22, 13.28], [6.5, 10.74, 12.86]], "Ge": [[9.83, 2.14, 7.19], [12.92, 10.63, 7.42], [11.45, 5.73, 1.78], [12.71, 8.2, 9.39], [12.33, 0.98, 5.56], [8.61, 7.35, 2.71], [12.46, 4.1, 9.38], [0.79, 11.06, 1.94], [6.8, 7.16, 5.95], [12.87, 2.42, 11.94], [9.79, 12.44, 6.68], [14.23, 7.67, 2.34], [1.65, 2.74, 5.05], [12.36, 0.67, 2.12], [4.16, 4.25, 10.93], [3.67, 13.15, 9.61], [13.1, 0.25, 14.07], [4.03, 12.44, 2.57]], "Se": [[2.99, 7.39, 12.7], [8.47, 13.16, 4.87], [0.5, 1.7, 13.17], [14.05, 5.33, 8.1], [10.34, 4.22, 8.28], [11.24, 0.06, 7.59], [4.71, 3.61, 8.71], [6.99, 9.28, 11.01], [10.64, 7.1, 9.85], [5.11, 13.59, 7.79], [0.24, 12.36, 7.36], [11.18, 1.15, 12.95], [4.53, 13.8, 11.71], [13.43, 8.06, 0.11], [8.28, 11.99, 8.46], [12.45, 4.74, 11.68], [7.99, 5.53, 11.63], [10.02, 8.89, 1.52], [4.6, 14.17, 1.04], [0.11, 7.65, 10.99], [13.1, 1.86, 9.67], [14.04, 2.33, 6.51], [8.8, 8.06, 4.98], [1.93, 10.35, 14.24], [4.85, 8.39, 5.35], [12.62, 6.54, 3.67], [1.74, 13.05, 2.79], [12.09, 10.55, 9.63], [12.88, 13.56, 4.01], [2.1, 6.82, 1.99], [8.12, 13.74, 12.93], [3.13, 10.85, 9.75], [7.1, 2.75, 1.25], [3.79, 4.36, 0.5], [4.31, 10.14, 1.99], [2.36, 4.99, 5.46], [9.26, 5.1, 2.42], [12.82, 11.46, 1.24], [8.93, 3.43, 12.05], [7.84, 11.63, 1.84], [11.22, 10.81, 5.78], [10.01, 0.27, 1.73], [0.46, 9.58, 3.73], [7.57, 1.62, 7.5], [13.59, 8.37, 7.17], [10.46, 2.29, 4.91], [6.37, 4.85, 5.56], [1.76, 4.17, 11.0], [7.29, 7.24, 8.32], [5.16, 12.65, 4.63], [1.13, 2.43, 2.72], [1.81, 0.32, 9.47], [6.37, 7.56, 2.04], [12.72, 4.02, 0.79]]}}, "density": {"method": "The volume that VASP's r²SCAN+rVV10 gave after the learned potential's quench.", "known_error": "It was about 4% under the measured density in 32 chalcogenide glasses and films.", "g_per_cm3": 4.29}, "thermal_conductivity": {"method": "Calculated by the harmonic theory of Allen and Feldman, in r²SCAN+rVV10 without spin, by our plane-wave PAW DFT code. That relaxed the cell's atoms again at its volume, to 0.003 eV/Å, and found its force constants by perturbation theory, at 300 eV and Γ. They were interpolated to 4×4×4 wavevectors, with the long-ranged forces of the Born charges. A mode's diffusivity sums its couplings to the others by the heat flux, and we gave that sum's delta function a Gaussian's standard deviation of 0.42 meV, which is four spacings of the lower half of the modes. The modes have Bose–Einstein statistics, and the structure is frozen at every temperature. Anharmonicity, the long free paths of sound waves, any electrons' heat and a film's interfaces are left out.", "known_error": "It usually reads low, and it failed its check on changes. For about 35 chalcogenide glasses and films at room temperature, it gave a median of about 0.75 of the measured value, and 0.6 to 1.15 for eight in ten. Most bulk selenides read about 0.7, as did Ge₂Sb₂Te₅, the best-measured film, while one laboratory's films and two Te-rich glasses mostly read high. It followed the changes among bulk Ge–Ga–Se glasses, but among like tellurides it did worse than assuming none. Other temperatures are unchecked, and many such glasses soften or crystallise below 600 K.", "at_300_k_w_per_m_k": 0.16, "along_x_y_and_z_at_300_k_w_per_m_k": [0.179, 0.155, 0.145], "by_temperature_w_per_m_k": {"100 K": 0.142, "150 K": 0.152, "200 K": 0.156, "250 K": 0.158, "300 K": 0.16, "400 K": 0.161, "500 K": 0.162, "600 K": 0.162}}, "dielectric_response": {"method": "Perturbation theory in r²SCAN+rVV10 by our DFT code, on one shifted k-point, with the ions' part from the harmonic modes at Γ. One soft mode can dominate that part in a cell.", "known_error": "These weren't checked against measurements, and defect levels in a quenched cell's gap can inflate them. In 99 chalcogenide cells the electronic constant was a median 6% above that of a method in VASP, and the static one 9%.", "electronic_dielectric_constant": 7.69, "static_dielectric_constant": 10.5, "mean_born_charges_e": {"As": 0.93, "Ge": 2.4, "Se": -1.25}}, "run_times": ["r²SCAN+rVV10 relaxation, perturbation theory with a field and Allen–Feldman sums in our DFT code (98 atoms): 1,004 s on 16 vCPUs (AMD EPYC)."]}